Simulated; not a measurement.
{"formula": "Ba3IrC4", "space_group": "C2/m", "property": "relaxed structure and formation energy", "method": {"name": "r²SCAN", "program": "dft", "known_error": "On alloys and other crystals with few anions or none in our tests, it missed measured formation enthalpies by 0.05 eV per atom and volumes by 1.5% on average. Its competing phases and elements may have used any of our builds. Put on one zero, their energies agreed within 0.13 meV per atom in nine of ten, but about one magnetic run in fifty ended in another state."}, "notes": ["A learned potential took the relaxation's first steps, and DFT finished it. No distortion of lower symmetry was looked for, except any that an order of spins or orbitals brings, so the crystal may be unstable against one.", "The values with spin–orbit coupling rest on a further run, with no atom moved. All the others leave it out.", "The hull is built from a list of measured and predicted phases of these elements, in the same method. Most of those were relaxed by a learned potential and then loosely by DFT, which in a few left the potential's cell as it was.", "In our tests the cohesive energies of 22 transition metals missed by 0.4 eV per atom on average, and a compound carries its elements' errors in proportion.", "The states at the Fermi level are averaged over about 0.1 eV.", "A label such as Ba1 counts that element's sites, in the structure's order.", "The formation energy is relative to bcc Ba, fcc Ir and graphite.", "Our list of phases has no other structure of this formula, so none was compared."], "values": {"formation_energy_eV_per_atom": -0.237, "energy_above_hull_meV_per_atom": 0, "cohesive_energy_eV_per_atom": 5.7, "band_gap_eV": 0.0, "states_at_fermi_level_per_eV_per_atom": 0.35, "unenhanced_sommerfeld_coefficient_mJ_per_K2_per_mol_of_atoms": 0.83, "density_g_per_cm3": 6.17, "volume_Å3_per_atom": 21.94, "magnetic_order": "none", "formation_energy_with_spin_orbit_eV_per_atom": -0.228, "band_gap_with_spin_orbit_eV": 0.0, "states_at_fermi_level_with_spin_orbit_per_eV_per_atom": 0.36, "dimensions_of_bonding": 3, "is_polar": false, "nearest_neighbours_Å": {"C–C": 1.29, "Ir–C": 1.97, "Ba–C": 2.91}, "neighbours": {"Ba1": "4 C at 2.98 Å [BaC₄ square; 4 more C at 3.44 Å]", "Ba2": "7 C at 2.91 to 3.36 Å", "Ir": "2 C at 1.97 Å (180° apart)", "C1": "1 C at 1.29 Å and 7 Ba at 2.92 to 3.44 Å", "C2": "1 C at 1.29 Å, 1 Ir at 1.97 Å (C–C–Ir 179°) and 4 Ba (2 at 2.91 and 2 at 2.98 Å)"}, "shortest_distances_of_other_pairs_Å": {"Ba–Ir": 3.25, "Ba–Ba": 3.48}, "lowest_mixture_of_other_formulas": [{"formula": "BaC6", "space_group": "P6_3/mmc", "share_of_atoms": 0.583, "formation_energy_eV_per_atom": -0.142, "structure_is_from": "the Materials Project"}, {"formula": "Ba4Ir", "space_group": "Cmmm", "share_of_atoms": 0.26, "formation_energy_eV_per_atom": -0.211, "structure_is_from": "OQMD"}, {"formula": "Ba8Ir7", "space_group": "P-6m2", "share_of_atoms": 0.156, "formation_energy_eV_per_atom": -0.312, "structure_is_from": "our own calculations"}], "energy_above_that_mixture_meV_per_atom": -51}, "structure": {"cell": {"a": 17.147, "b": 4.154, "c": 5.01, "beta": 100.4}, "sites": [["Ba", "2a", 0, 0, 0], ["Ba", "4i", 0.1689, 0, 0.706], ["Ir", "2d", 0, 0.5, 0.5], ["C", "4i", 0.3418, 0, 0.7746], ["C", "4i", 0.404, 0, 0.6637]], "relaxed_in": "r²SCAN", "before_relaxation": {"source": "a calculated one from the Alexandria database", "space_group": "C2/m", "cell": {"a": 17.244, "b": 4.201, "c": 5.091, "beta": 100.95}, "sites": [["Ba", "2a", 0, 0, 0], ["Ba", "4i", 0.1695, 0, 0.6994], ["Ir", "2d", 0, 0.5, 0.5], ["C", "4i", 0.3421, 0, 0.7717], ["C", "4i", 0.4044, 0, 0.6629]]}}, "notes_on_the_results": {"notes": ["Through its 4 C, Ba1 shares edges with 4 Ba, and corners with 4 Ba (Ba–C–Ba 171°). Through its 7 C, Ba2 shares faces with 2 Ba, edges with 7 Ba, and corners with 6 Ba. That count leaves out Ir.", "No moments survive from a start with parallel spins."]}, "run_times": {"relaxation_and_ground_state": ["The learned potential PET-MAD, first guess at the structure, which DFT may not use (8 atoms): 18 s on 4 vCPUs (AMD EPYC).", "r²SCAN single point, 3 runs (8 atoms): from 11 s (60 k-points, spin-polarised) to 15 s (196 k-points, spin-polarised, light settings) on 4 vCPUs (AMD EPYC), summing to 37 s.", "r²SCAN single point (8 atoms, 576 k-points): 10 s on 16 vCPUs (AMD EPYC).", "r²SCAN relaxation (8 atoms, 243 k-points, 6 steps): 12 s on 16 vCPUs (AMD EPYC).", "r²SCAN single point with band energies (8 atoms, 280 k-points, bands at 341 k-points): 10 s on 16 vCPUs (AMD EPYC).", "r²SCAN single point with density of states (8 atoms, 120 k-points, 960-point k-mesh for the density of states): 13 s on 16 vCPUs (AMD EPYC).", "r²SCAN+SOC single point with density of states (8 atoms, 120 k-points, 960-point k-mesh for the density of states): 30 s on 16 vCPUs (AMD EPYC).", "Together these used 24 vCPU-minutes."]}}